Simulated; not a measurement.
{"formula": "Hg2WO4", "space_group": "C2/c", "property": "Bader charges", "method": {"name": "r²SCAN, with Bader's analysis of the density", "program": "our DFT code", "known_error": "In our tests on over 100 crystals, our DFT code's and VASP's mean charges of an element differed by 0.01 e in the median, and by about 0.3 e at most, in perchlorates, where our DFT code's match a calculation with all the electrons."}, "notes": ["Sites are numbered by element in the order of the structure's list, and are given only where an element's atoms differ by 0.05 e or more.", "A Bader charge is not an oxidation state: in a salt it's usually smaller, and in an alloy it also counts how the atoms share the space.", "Our own script averages the atoms' charges, and gives any maximum of the density on a bond between two like atoms of a non-metal or metalloid to those atoms.", "The values leave out spin–orbit coupling.", "The remaining notes are on the crystal's structure and ground state.", "The gap in r²SCAN is typically 20 to 30% too narrow, by our tests."], "structure": {"cell": {"a": 8.793, "b": 11.67, "c": 4.934, "beta": 114.98}, "sites": [["Hg", "8f", 0.1416, 0.1109, 0.4785], ["W", "4e", 0, 0.5981, 0.25], ["O", "8f", 0.1328, 0.4514, 0.1496], ["O", "8f", 0.1426, 0.3075, 0.7018]], "relaxed_in": "r²SCAN", "starting_structure": "a calculated one from the Materials Project"}, "values": {"mean_charges_e": {"Hg": 0.65, "W": 3.05, "O": -1.09}, "charges_of_unlike_sites_e": {"O1": -1.16, "O2": -1.02}, "mean_basin_volumes_Å3": {"Hg": 24.7, "W": 9.4, "O": 14.0}}, "ground_state": {"method": "r²SCAN", "program": "our DFT code", "energy_above_hull_meV_per_atom": 0, "magnetic_order": "none"}, "notes_on_the_results": {"notes": ["The remaining notes are on the crystal's structure and ground state.", "An estimate puts this formula's other structure higher. It rests on a stored DFT result in our DFT code's r²SCAN+rVV10, shifted by a fit to the scale of our DFT code's r²SCAN. Only the shift depends on a structure that a learned potential relaxed."]}, "run_times": {"this_property": ["Our DFT code, r²SCAN single point with Bader charges (14 atoms, 200 k-points): 13 s on 16 vCPUs (AMD EPYC)."]}}